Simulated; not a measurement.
{"formula": "GeNb2Te4", "space_group": "P2_1/c", "property": "point defect", "of": {"defect": "As on Te's site", "site": ["Te", "4e", 0.0564, 0.011, 0.3813]}, "method": {"name": "r²SCAN+rVV10 supercell at one k-point, searched from several starting structures in PBEsol, corrected for its size, and set against HSE06's band edges", "program": "VASP 6.6.1, with our DFT code for the band edges and the permittivity, and pydefect 0.10.1 for the correction", "known_error": "Twenty-four acceptors' levels were 0.26 eV from measured ones on average, and mostly too deep; formation energies were 0.5 eV off for Schottky and Frenkel pairs, nearly all in halides, and a like calculation of neutral oxygen vacancies was 0.8 eV off; those tests had no host whose gap r²SCAN closes."}, "notes": ["Only the nearest neighbours are listed, so longer bonds may be left out."], "caution": "Some of these results are doubtful; see the notes after them.", "structure": {"cell": {"a": 6.483, "b": 7.947, "c": 15.053, "beta": 107.4}, "sites": [["Ge", "4e", 0.25, 0.1253, 0.2495], ["Nb", "4e", 0.144, 0.715, 0.7499], ["Nb", "4e", 0.3558, 0.0344, 0.7503], ["Te", "4e", 0.0564, 0.011, 0.3813], ["Te", "4e", 0.1266, 0.5112, 0.3819], ["Te", "4e", 0.3733, 0.7387, 0.1185], ["Te", "4e", 0.4447, 0.241, 0.1182]], "relaxed_in": "r²SCAN+rVV10", "starting_structure": "a calculated one from the Materials Project"}, "values": {"host_band_gap_eV": 0.24, "stable_charges": [0, -1], "transition_levels": [{"charges": "0/-1", "above_valence_band_eV": 0.03, "below_conduction_band_eV": 0.21, "kind": "shallow acceptor"}], "formation_energy_with_fermi_level_at_valence_band_top_eV": {"0": 0.62, "-1": 0.65}, "formation_energy_with_fermi_level_in_mid_gap_eV": 0.53, "growth_for_these_energies": {"favours_the_defect": "most", "chemical_potentials_from_elements_at_0_K_eV": {"As": -0.13, "Te": -0.14}, "in_equilibrium_with": ["elemental Ge", "solid NbAs₂ from the Materials Project"]}}, "ground_state": {"method": "r²SCAN+rVV10", "program": "our DFT code", "energy_above_hull_meV_per_atom": 0, "magnetic_order": "none"}, "notes_on_the_results": {"notes": ["Charges from +1 to −1 were calculated, in a supercell of 56 atoms whose images lie 10.3 Å apart. There, at one mean-value k-point, away from Γ, VASP relaxed ten defect structures with PBEsol, and then, with r²SCAN+rVV10, the best at each charge that the defect held. A relaxation stops, often at its first step in the second functional, once it is predicted to gain under 4 meV more in the first or 8 meV in the second, and that gain is counted. One that runs out of steps may have up to 50 meV left. The size correction (after Kumagai and Oba) uses a static permittivity of 10 to 24 by axis, from our DFT code's perturbation theory with r²SCAN. That functional gives this crystal a direct gap of only 0.33 eV, so the permittivity is a rough one, from a coarse k-mesh that avoids the points of high symmetry. Of three sites it is on the one that is lowest at a charge of −1, by 0.01 and 0.01 eV in PBEsol. Its other charges were started only there, and on another site its levels may differ. Of the four sites that Te has, only three were calculated.", "Aligned by the mean electrostatic potential, HSE06's valence-band top lies 0.07 eV below r²SCAN+rVV10's, and its conduction-band bottom 0.06 eV above r²SCAN+rVV10's, whose gap is 0.10 eV with the supercell's settings. Spin–orbit coupling is left out, and may narrow that gap by up to a few tenths of an eV. Unless it is said below, a deep level stays put while those edges move, so its depth changes by that edge's shift.", "The level (0/−1) is shallow: no deeper state of its hole was found by a search that began in PBEsol, and a hydrogen-like model with a calculated band mass of 0.56 free-electron masses binds it by roughly 0.026 eV.", "At a charge of −1, it has 1 Ge at 2.56 Å, 3 Nb at 2.67 to 2.83 Å and 1 Te at 3.20 Å, where Te had 1 Ge at 2.80 Å, 3 Nb at 2.83 to 2.97 Å and 1 Te at 3.32 Å.", "With the Fermi level at the valence-band top, the formation energy is 1.08 eV at a charge of +1. By these runs that charge is never stable, and in a larger cell the defect may not keep it.", "The remaining notes are on the crystal's structure and ground state.", "The ground state's band edges weren't searched for again with spin–orbit coupling, so its gap with that may be too wide.", "In r²SCAN+rVV10, a gap as narrow as this crystal's is often half the real one, or less."]}, "run_times": {"this_property": ["Our DFT code, r²SCAN single point, 2 runs (28 atoms): 11 s (18 k-points) and 24 s (60 k-points) on 16 vCPUs.", "Our DFT code, r²SCAN single point with band energies, 2 runs (28 atoms, 36 k-points): 84 s (bands at 14 k-points) and 2.0 min (bands at 92 k-points) on 4 vCPUs (Intel Xeon).", "Our DFT code, HSE06 single point with band energies, 2 runs (28 atoms, 16 k-points): 5.4 min (bands at 1 k-point) and 6.4 min (bands at 5 k-points) on 32 vCPUs (AMD EPYC).", "Our DFT code, HSE06 single point (28 atoms, 16 k-points): 6.3 min on 32 vCPUs (AMD EPYC).", "Our DFT code, r²SCAN single point with band energies (28 atoms, 30 k-points, bands at 4 k-points): 15 s on 16 vCPUs (AMD EPYC).", "Our DFT code, r²SCAN DFPT permittivity and Born charges with their ground state (28 atoms, 18 k-points): 22 min on 16 vCPUs (AMD EPYC).", "Our DFT code, r²SCAN DFPT Γ-point phonons with their ground state (28 atoms, 18 k-points): 3.6 h on 16 vCPUs (AMD EPYC).", "pydefect, finite-size charge corrections, 10 runs: 2 to 3 s each on 4 vCPUs (AMD EPYC), summing to 25 s.", "Its runs, timed or not, include those on the perfect crystal, and any on an element, but not those behind its hull of competing phases."]}}